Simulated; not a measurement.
{"formula": "Sr4HfN4", "space_group": "P-1", "property": "electric field gradients and quadrupole couplings", "method": {"name": "r²SCAN", "program": "dft", "known_error": "In our tests on 74 crystals, 83 quadrupole couplings of various elements lay typically 10% from the measured ones, and within 25% four times in five, though small ones can be far off."}, "notes": ["The gradients are for atoms at rest. Vzz is the tensor's principal value of largest size. A coupling is the size of eQVzz/h, for the isotope's tabulated quadrupole moment Q (Stone, IAEA, INDC(NDS)-0833, 2021). A site's number counts its element's sites in the structure's order.", "Spin–orbit coupling is left out, which can move the gradients at and beside Hf. In our tests it moved some heavy elements' by next to nothing, and Bi's in Bi₂Se₃ by over half.", "The remaining notes are on the crystal's structure and ground state.", "The gap in r²SCAN is typically 20 to 30% too narrow, by our tests."], "caution": "Some of these results are doubtful; see the notes after them.", "values": {"sites": {"Sr1": {"Vzz_1e21_V_per_m2": 12.2, "asymmetry": 0.21, "isotope": "87Sr", "quadrupole_coupling_size_MHz": 90.3, "highest_NQR_line_MHz": 15.0}, "Sr2": {"Vzz_1e21_V_per_m2": -7.06, "asymmetry": 0.66, "isotope": "87Sr", "quadrupole_coupling_size_MHz": 52.1, "highest_NQR_line_MHz": 8.37}, "Sr3": {"Vzz_1e21_V_per_m2": -11.0, "asymmetry": 0.48, "isotope": "87Sr", "quadrupole_coupling_size_MHz": 81.4, "highest_NQR_line_MHz": 13.3}, "Sr4": {"Vzz_1e21_V_per_m2": 12.3, "asymmetry": 0.55, "isotope": "87Sr", "quadrupole_coupling_size_MHz": 90.3, "highest_NQR_line_MHz": 14.7}, "Hf": {"Vzz_1e21_V_per_m2": -16.6, "asymmetry": 0.51, "isotope": "177Hf", "quadrupole_coupling_size_MHz": 1352, "highest_NQR_line_MHz": 282}, "N1": {"Vzz_1e21_V_per_m2": -1.91, "asymmetry": 0.1, "Vzz_axis": "at 23° to its shortest bond (to Hf)", "isotope": "14N", "quadrupole_coupling_size_MHz": 0.945, "highest_NQR_line_MHz": 0.733}, "N2": {"Vzz_1e21_V_per_m2": -1.92, "asymmetry": 0.9, "Vzz_axis": "towards a neighbouring Hf", "isotope": "14N", "quadrupole_coupling_size_MHz": 0.95, "highest_NQR_line_MHz": 0.927}, "N3": {"Vzz_1e21_V_per_m2": -2.74, "asymmetry": 0.18, "Vzz_axis": "at 14° to its shortest bond (to Hf)", "isotope": "14N", "quadrupole_coupling_size_MHz": 1.35, "highest_NQR_line_MHz": 1.08}, "N4": {"Vzz_1e21_V_per_m2": -3.26, "asymmetry": 0.56, "Vzz_axis": "towards a neighbouring Hf", "isotope": "14N", "quadrupole_coupling_size_MHz": 1.61, "highest_NQR_line_MHz": 1.43}}}, "structure": {"cell": {"a": 6.469, "b": 6.451, "c": 9.62, "alpha": 79.55, "beta": 71.67, "gamma": 67.51}, "sites": [["Sr", "2i", 0.0176, 0.2711, 0.43], ["Sr", "2i", 0.0856, 0.7627, 0.1751], ["Sr", "2i", 0.2651, 0.2544, 0.0215], ["Sr", "2i", 0.4566, 0.23, 0.6092], ["Hf", "2i", 0.349, 0.7152, 0.7581], ["N", "2i", 0.1425, 0.5173, 0.8051], ["N", "2i", 0.2052, 0.969, 0.6146], ["N", "2i", 0.324, 0.4815, 0.3658], ["N", "2i", 0.3346, 0.8781, 0.9298]], "relaxed_in": "r²SCAN", "starting_structure": "a guess, made by putting other elements into a known structure and scaling its cell"}, "ground_state": {"method": "r²SCAN", "program": "dft", "energy_above_hull_meV_per_atom": 0, "magnetic_order": "none"}, "notes_on_the_results": {"notes": ["By Löwdin's projections, N2's p orbital along the axis of Vzz holds 1.43 electrons, and the two across it 1.40 each on average; N3's p orbital along the axis of Vzz holds 1.45 electrons, and the two across it 1.39 each on average; N4's p orbital along the axis of Vzz holds 1.46 electrons, and the two across it 1.38 each on average. These counts move charge from anions to cations, so they compare only between sites with like neighbours, and to about 0.03 electron. In our tests an imbalance of under 0.2 electron followed the gradient poorly.", "Where the asymmetry is near 1, Vzz's sign and axis say little."]}, "run_times": {"this_property": ["r²SCAN single point with electric field gradients (18 atoms, 120 k-points): 14 s on 16 vCPUs (AMD EPYC).", "r²SCAN single point (18 atoms, 120 k-points): 31 s on 16 vCPUs (AMD EPYC).", "Together these used 12 vCPU-minutes."]}}